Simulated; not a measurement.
{"formula": "Sr3P4", "space_group": "Fdd2", "property": "surface energy and band edges", "of": {"face": "(1 3 0)", "termination": "P, with 3 P at 0.17 Å beneath it as cut"}, "method": {"name": "r²SCAN+rVV10 on a slab, with HSE06 for the band edges that are marked so", "program": "dft", "known_error": "In our tests on ten faces, ionisation energies were on average 0.4 eV off in HSE06 and 0.8 in r²SCAN, and up to 1.1 and 1.7 too low (MgO), and seven faces' affinities 0.3 and 0.4 eV off on average, and up to 0.9 and 1.2; the surface energy is untested."}, "notes": ["The band edges are the crystal's own, and leave out the face's states in the gap.", "The cut breaks 17.8 Sr–P (3.02 to 3.26 Å) and 1.5 P–P (2.23 Å) bonds per nm², for the two new faces together.", "The slab is bare and stoichiometric. A learned potential (PET-OMat) chose its cut and starting positions, from which r²SCAN+rVV10 relaxed it, with its middle held. A reconstruction may have been missed."], "caution": "Some of these results are doubtful; see the notes after them.", "structure": {"cell": {"a": 14.26, "b": 17.33, "c": 5.833}, "sites": [["Sr", "8a", 0, 0, 0], ["Sr", "16b", 0.0022, 0.1684, 0.5048], ["P", "16b", 0.0808, 0.4988, 1.002], ["P", "16b", 0.0915, 0.1726, 0.9948]], "relaxed_in": "r²SCAN+rVV10", "starting_structure": "a measured one from the Crystallography Open Database", "slab": {"atoms": 84, "thickness_A": 16.1, "surface_cell": {"a": 5.83, "b": 23.08, "gamma": 90.0}}}, "values": {"surface_energy_J_per_m2": 0.79, "ionisation_energy_eV": 3.88, "electron_affinity_eV": 2.8, "ionisation_energy_hse06_eV": 4.07, "electron_affinity_hse06_eV": 2.57, "gap_at_face_eV": 0.54, "filled_surface_states_above_valence_top_eV": 0.54, "tensile_surface_stress_averaged_over_directions_N_per_m": 0.8, "outer_atoms_move_out_from_slab_middle_A": {"P": -0.67}}, "ground_state": {"method": "r²SCAN+rVV10", "program": "dft", "energy_above_hull_meV_per_atom": 0, "magnetic_order": "none"}, "notes_on_the_results": {"notes": ["Relaxing forms new P–P bonds of 2.23 Å in place of severed ones.", "It moves P atoms by up to 1.3 Å, so the values are of a face that has rearranged, and may no longer end as it was cut.", "The surface energy isn't converged with thickness: a thinner slab gives 0.91 J/m².", "The gap at the face isn't converged with thickness: a thinner slab's is at most 0.00 eV.", "HSE06 was run on a mesh that is coarse for a slab with no gap, so its band edges are less sure.", "Another cut of this face, which the learned potential puts about as low or lower, wasn't calculated to the end or failed a check.", "The remaining notes are on the crystal's structure and ground state.", "At its size, the gap in r²SCAN+rVV10 is typically 20 to 40% too narrow, by our tests, and can be under half the real one."]}, "run_times": {"this_property": ["The learned potential PET-OMat, first guess at the structure, which DFT may not use (14 atoms): 16 s on 4 vCPUs (AMD EPYC).", "The learned potential PET-OMat, screening and relaxations of candidate slabs, 4 runs (at most 128 atoms): from 32 s (1 face) to 6.2 min (16 faces) on 16 vCPUs (AMD EPYC), summing to 10 min.", "r²SCAN+rVV10 relaxation in a fixed cell, 8 runs (cell with vacuum): from 19 s (28 atoms, 6 k-points, 6 steps) to 9.2 min (84 atoms, 14 k-points, 12 steps) on 16 vCPUs (AMD EPYC), summing to 18 min.", "r²SCAN+rVV10 single point, 16 runs: from 9 s (14 atoms, 54 k-points) to 5.3 min (84 atoms, 32 k-points, cell with vacuum) on 16 vCPUs (AMD EPYC), summing to 24 min.", "r²SCAN+rVV10 single point, 4 runs: from 21 s (14 atoms, 36 k-points) to 35 s (28 atoms, 6 k-points, cell with vacuum) on 4 vCPUs (AMD EPYC), summing to 1.9 min.", "r²SCAN+rVV10 single point with band energies, 3 runs (cell with vacuum): from 95 s (42 atoms, 12 k-points, bands at 29 k-points) to 5.5 min (84 atoms, 30 k-points, bands at 13 k-points) on 16 vCPUs (AMD EPYC), summing to 9.0 min.", "r²SCAN+rVV10 single point with band energies, 2 runs (14 atoms, bands at 1 k-point): 16 s (24 k-points) and 24 s (75 k-points) on 4 vCPUs (AMD EPYC).", "HSE06 single point with band energies (14 atoms, 75 k-points, bands at 4 k-points): 57 s on 16 vCPUs (AMD EPYC).", "HSE06 single point, 2 runs (28 atoms, 6 k-points, cell with vacuum): 4.2 to 5.9 min each on 16 vCPUs (AMD EPYC).", "HSE06 single point (56 atoms, 4 k-points, cell with vacuum): 30 min on 32 vCPUs (AMD EPYC).", "Together these used 35 vCPU-hours.", "These runs were for 6 cuts of its faces together."]}}